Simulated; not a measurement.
{"formula": "Cd2OSe", "space_group": "Cmc2_1", "property": "orbital make-up of the electronic states", "method": {"name": "r²SCAN, with Löwdin's projections of the states", "program": "our DFT code", "known_error": "In our tests on 61 crystals, our DFT code and VASP agreed within 0.05 eV on a centre and 1 point on a share nine times in ten, but another choice of orbitals often changes a share by 10 to 60% of itself, and typically moves a centre by 0.1 eV, or by 0.3 for an early metal's d and 0.7 for a metal's p."}, "notes": ["Our DFT code projects the states on free atoms' orbitals, made orthogonal by Löwdin's method, and our own script averages over energy, so counts and shares are approximate.", "A shell's centre is the mean energy of the middle 80% of its filled states, over all its element's atoms, and its marks are the means around their 10% and 90% points. Its count includes its share of the bonds, so a formally empty shell has one too.", "What a shell has below the lowest energy that is counted, as in the 2s bands of N, O and F, is left out, so its count can be short.", "In our tests against measurement (in arXiv:1505.05245 and arXiv:2007.11150), r²SCAN put the d states of Zn and Cd 1.6 to 3.2 eV too high.", "Energies are from the Fermi level, and states are counted down to −12 eV, or −17 for Cd 4d. A shell may have gaps between its marks, so its centre is a mean and needn't be a level. Weight in a distant band can pull a mark far out, and the centre too.", "Densities of states are of both spins, and are converged to about 5%, except beside narrow peaks and in dips. Those at the Fermi level are averaged over about 0.1 eV, so beside a steep edge they take in its tail.", "The rest of the states lies in shells that aren't named, such as most elements' outer s, or in no orbital, as between the atoms. Most metals' empty p shells aren't projected on, so their neighbours' counts and shares take in part of that weight.", "These states are calculated without spin–orbit coupling, which would split Se 4p."], "caution": "The crystal's structure or ground state is in some doubt; see the notes after the results.", "values": {"filled_shells": {"Cd 4d": {"electrons_per_atom": 9.9, "centre_eV": -7.93, "lower_mark_eV": -8.3, "upper_mark_eV": -7.2}, "O 2p": {"electrons_per_atom": 5.3, "centre_eV": -2.91, "lower_mark_eV": -6.1, "upper_mark_eV": -1.3}, "Se 4p": {"electrons_per_atom": 5.2, "centre_eV": -2.21, "lower_mark_eV": -5.0, "upper_mark_eV": -0.7}}, "states_at_the_fermi_level_per_eV_per_atom": 0.007, "mean_states_per_eV_per_atom_in_ranges_from_the_fermi_level": {"−1.5 to 0 eV": 0.52, "−0.3 to 0 eV": 0.17, "0 to 0.3 eV": 0.003, "0 to 1.5 eV": 0.016}, "shares_at_the_fermi_level_percent": {"Se 4p": 89, "Cd 4d": 4, "O 2p": 4, "the rest": 3}, "states_at_the_fermi_level_per_eV_per_atom_of_its_element": {"Cd 4d": 0.001, "O 2p": 0.001, "Se 4p": 0.026}}, "structure": {"cell": {"a": 3.766, "b": 13.794, "c": 6.265}, "sites": [["Cd", "4a", 0, 0.0579, 0], ["Cd", "4a", 0, 0.3334, 0.0806], ["O", "4a", 0, 0.081, 0.6556], ["Se", "4a", 0, 0.3227, 0.651]], "relaxed_in": "r²SCAN", "starting_structure": "a calculated one from the Open Quantum Materials Database"}, "ground_state": {"method": "r²SCAN", "program": "our DFT code", "energy_above_hull_meV_per_atom": 109, "magnetic_order": "none"}, "notes_on_the_results": {"notes": ["Within 1.5 eV of the Fermi level the density of states, per eV and atom and averaged over about 0.1 eV, is highest (1.07) at −1.05 eV. Within 1.5 eV of the Fermi level it is lowest (0.002) at +0.15 eV.", "The remaining notes are on the crystal's structure and ground state.", "Another structure of this formula, one from Alexandria in space group I-42d, lies 25 meV per atom below the crystal.", "The ground state's bands, in r²SCAN, touch or overlap only slightly, and that functional can close a real gap."]}, "run_times": {"this_property": ["Our DFT code, r²SCAN single point with density of states (8 atoms, 600 k-points, 3,564-point k-mesh for the density of states): 59 s on 16 vCPUs (AMD EPYC)."]}}